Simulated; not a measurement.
{"formula": "V2RhPd5", "space_group": "Pbam", "property": "relaxed structure and formation energy", "method": {"name": "r²SCAN", "program": "dft", "known_error": "On magnetic metals in our tests, it missed measured formation enthalpies by 0.08 eV per atom and volumes by 2% on average. Its competing phases and elements may have used any of our builds. Put on one zero, their energies agreed within 0.13 meV per atom in nine of ten, but about one magnetic run in fifty ended in another state."}, "notes": ["A learned potential took the relaxation's first steps, and DFT finished it. No distortion of lower symmetry was looked for, except any that an order of spins or orbitals brings, so the crystal may be unstable against one.", "The hull is built from a list of measured and predicted phases of these elements, in the same method. Most of those were relaxed by a learned potential and then loosely by DFT, which in a few left the potential's cell as it was.", "In our tests the cohesive energies of 22 transition metals missed by 0.4 eV per atom on average, and a compound carries its elements' errors in proportion.", "The states at the Fermi level are averaged over about 0.1 eV.", "A label such as Pd1 counts that element's sites, in the structure's order.", "The formation energy is relative to bcc V, fcc Rh and fcc Pd (ferromagnetic in r²SCAN, unlike the real metal; the moments lower that metal by about 10 meV per Pd atom).", "Our list of phases has no other structure of this formula, so none was compared.", "r²SCAN can give a metal moments that are too large, or that the real one lacks, and can choose the wrong order."], "structure": {"cell": {"a": 5.487, "b": 10.973, "c": 3.821}, "sites": [["V", "4g", 0.2309, 0.1197, 0], ["Rh", "2b", 0, 0, 0.5], ["Pd", "2d", 0, 0.5, 0.5], ["Pd", "4g", 0.2425, 0.3744, 0], ["Pd", "4h", 0.0078, 0.7508, 0.5]], "relaxed_in": "r²SCAN", "before_relaxation": {"source": "a calculated one from the Alexandria database", "space_group": "Pbam", "cell": {"a": 5.51, "b": 11.012, "c": 3.863}, "sites": [["V", "4g", 0.2344, 0.12, 0], ["Rh", "2b", 0, 0, 0.5], ["Pd", "2d", 0, 0.5, 0.5], ["Pd", "4g", 0.2466, 0.3747, 0], ["Pd", "4h", 0.0066, 0.7503, 0.5]]}}, "values": {"formation_energy_eV_per_atom": -0.272, "energy_above_hull_meV_per_atom": 31, "cohesive_energy_eV_per_atom": 4.68, "band_gap_eV": 0.0, "states_at_fermi_level_per_eV_per_atom": 0.85, "unenhanced_sommerfeld_coefficient_mJ_per_K2_per_mol_of_atoms": 2.0, "density_g_per_cm3": 10.64, "volume_Å3_per_atom": 14.38, "magnetic_order": "antiferromagnetic", "kind_of_order_is_decided_in_this_method": true, "net_moment_μB_per_formula_unit": 0.0, "dimensions_of_bonding": 3, "is_polar": false, "nearest_neighbours_Å": {"V–Rh": 2.64, "V–Pd": 2.68, "Pd–Pd": 2.71}, "neighbours": {"V": "2 Rh at 2.64 Å and 10 Pd at 2.68 to 2.81 Å [cuboctahedron]", "Rh": "4 V at 2.64 Å and 8 Pd (2 at 2.73, 2 at 2.74 and 4 at 2.75 Å) [cuboctahedron]", "Pd1": "6 Pd (4 at 2.71 and 2 at 2.75 Å), 2 Rh at 2.74 Å and 4 V at 2.75 Å [cuboctahedron]", "Pd2": "4 V at 2.68 to 2.81 Å, 6 Pd (4 at 2.71 and 2 at 2.72 Å) and 2 Rh at 2.75 Å [cuboctahedron]", "Pd3": "7 Pd at 2.71 to 2.75 Å, 4 V (2 at 2.72 and 2 at 2.79 Å) and 1 Rh at 2.73 Å [cuboctahedron]"}, "shortest_distances_of_other_pairs_Å": {"V–V": 3.65, "Rh–Rh": 3.82}, "lowest_mixture_of_other_formulas": [{"formula": "VPd3", "space_group": "I4/mmm", "share_of_atoms": 0.833, "formation_energy_eV_per_atom": -0.278, "structure_is_from": "the Materials Project"}, {"formula": "VRh3", "space_group": "P6_3/mmc", "share_of_atoms": 0.167, "formation_energy_eV_per_atom": -0.424, "structure_is_from": "the Materials Project"}], "energy_above_that_mixture_meV_per_atom": 31}, "notes_on_the_results": {"notes": ["The VRh₃ in the mixture lies 9 meV per atom below a measured form, which is in space group Pm-3m (COD 1523066)."]}, "run_times": {"relaxation_and_ground_state": ["The learned potential PET-OMat, first guess at the structure, which DFT may not use (16 atoms): 7 s on 4 vCPUs (Intel Xeon).", "r²SCAN single point (16 atoms, 48 k-points, spin-polarised): 1.7 min on 4 vCPUs (Intel Xeon).", "r²SCAN relaxation, 3 runs (spin-polarised): from 40 s (16 atoms, 180 k-points, 4 steps) to 1.7 min (16 atoms, 420 k-points, 4 steps) on 16 vCPUs (Intel Xeon), summing to 3.9 min.", "r²SCAN single point (16 atoms, 180 k-points, light settings): 38 s on 4 vCPUs (Intel Xeon).", "r²SCAN single point, 29 runs (spin-polarised): from 8 s (16 atoms, 192 k-points, light settings) to 2.5 min (32 atoms, 210 k-points) on 16 vCPUs, summing to 27 min.", "r²SCAN single point with band energies (32 atoms, 210 k-points, bands at 126 k-points, spin-polarised): 6.1 min on 16 vCPUs (Intel Xeon).", "Together these used 10 vCPU-hours."]}}